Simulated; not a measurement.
{"formula": "RbNpSnTe3", "space_group": "P2_1/m", "property": "electric field gradients and quadrupole couplings", "method": {"name": "r²SCAN+rVV10", "program": "dft", "known_error": "In our tests on 74 crystals, none a known magnet or with a U, 83 quadrupole couplings lay typically 10% from the measured ones, but small ones can be far off, and in four salts with nearly degenerate d orbitals Fe's Mössbauer splittings were mostly 1.6 to 3 times too large."}, "notes": ["The gradients are for atoms at rest. Vzz is the tensor's principal value of largest size. A coupling is the size of eQVzz/h, for the isotope's tabulated quadrupole moment Q (Stone, IAEA, INDC(NDS)-0833, 2021). A site's number counts its element's sites in the structure's order.", "Spin–orbit coupling is left out, which can move the gradients at and beside Np, Sn and Te. In our tests it moved some heavy elements' by next to nothing, and Bi's in Bi₂Se₃ by over half.", "The gradients are those of the magnetic state, whose order, uneven filling of the orbitals or slight distortion can give a site a gradient or an asymmetry that the structure's symmetry forbids. Where it makes a site's atoms differ, the largest is given. An NQR line leaves out the hyperfine field of that order, which would split it.", "The remaining notes are on the crystal's structure and ground state.", "A partly filled 5f shell has several states in r²SCAN, and a calculation can end in one that is up to 0.1 eV per atom above the lowest, with another gap and another ranking of the magnetic orders.", "The ground state's moments on neptunium are the spins alone, without the orbital moments that spin–orbit coupling brings. The real moments on neptunium, and their order, may be quite different, or they may vanish.", "The ground state's two gaps alone don't show whether spin–orbit coupling has inverted the bands.", "With moments on an open 5f shell, the gap in r²SCAN+rVV10 was typically one to two thirds of HSE06's in our tests, both without spin–orbit coupling, which may narrow them.", "With spin–orbit coupling a gap in r²SCAN+rVV10 is usually too narrow, unless the bands are inverted, so it needn't be nearer the real one than the gap without.", "r²SCAN+rVV10 can choose the wrong magnetic order, or give one to a crystal that really has none."], "caution": "The crystal's structure or ground state is in some doubt; see the notes after the results.", "values": {"sites": {"Rb": {"Vzz_1e21_V_per_m2": -1.91, "asymmetry": 0.7, "Vzz_axis": "at 46° to its shortest bond (to Te)", "isotope": "87Rb", "quadrupole_coupling_size_MHz": 6.18, "highest_NQR_line_MHz": 3.33}, "Np": {"Vzz_1e21_V_per_m2": null}, "Sn": {"Vzz_1e21_V_per_m2": -8.89, "asymmetry": 0.42}, "Te1": {"Vzz_1e21_V_per_m2": 37.5, "asymmetry": 0.07}, "Te2": {"Vzz_1e21_V_per_m2": 2.13, "asymmetry": 0.44}, "Te3": {"Vzz_1e21_V_per_m2": -29.6, "asymmetry": 0.6}}}, "structure": {"cell": {"a": 9.399, "b": 4.475, "c": 11.861, "beta": 108.42}, "sites": [["Rb", "2e", 0.2265, 0.25, 0.2749], ["Np", "2e", 0.6373, 0.25, 0.1593], ["Sn", "2e", 0.128, 0.25, 0.5536], ["Te", "2e", 0.1095, 0.25, 0.7882], ["Te", "2e", 0.609, 0.25, 0.8897], ["Te", "2e", 0.6554, 0.25, 0.4332]], "relaxed_in": "r²SCAN+rVV10", "starting_structure": "a calculated one from the Alexandria database"}, "ground_state": {"method": "r²SCAN+rVV10", "program": "dft", "energy_above_hull_meV_per_atom": 32, "magnetic_order": "ferromagnetic", "kind_of_order_is_decided_in_this_method": false}, "notes_on_the_results": {"notes": ["In 10²¹ V/m², Vzz comes out as +3.01 (asymmetry 0.40) at Np. That isn't given as a value, since the f shell may be partly filled, and this calculation can't be relied on for which of its orbitals are filled.", "The remaining notes are on the crystal's structure and ground state.", "The magnetic order is undecided, since an order that lay near or below parallel spins in rougher runs has no final run on this structure."]}, "run_times": {"this_property": ["r²SCAN+rVV10 single point with electric field gradients, with its SCF unconverged (24 atoms, 48 k-points, spin-polarised): 20 min on 16 vCPUs (Intel Xeon).", "r²SCAN+rVV10 single point with electric field gradients (24 atoms, 48 k-points, spin-polarised): 5.5 min on 16 vCPUs (Intel Xeon).", "Together these used 6.7 vCPU-hours."]}}